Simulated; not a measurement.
{"formula": "Cu11Ga9", "space_group": "P2/m", "property": "electric field gradients and quadrupole couplings", "method": {"name": "r²SCAN", "program": "dft", "known_error": "In our tests on 74 crystals, 83 quadrupole couplings of various elements lay typically 10% from the measured ones, and within 25% four times in five, though small ones can be far off."}, "notes": ["The gradients are for atoms at rest. Vzz is the tensor's principal value of largest size. A coupling is the size of eQVzz/h, for the isotope's tabulated quadrupole moment Q (Stone, IAEA, INDC(NDS)-0833, 2021). A site's number counts its element's sites in the structure's order."], "caution": "Some of these results are doubtful; see the notes after them.", "values": {"sites": {"Cu1": {"Vzz_1e21_V_per_m2": 3.98, "asymmetry": 0.97, "isotope": "63Cu", "quadrupole_coupling_size_MHz": 21.2, "highest_NQR_line_MHz": 12.2}, "Cu2": {"Vzz_1e21_V_per_m2": -2.97, "asymmetry": 0.34, "Vzz_axis": "at 55° to its shortest bond (to Ga)", "isotope": "63Cu", "quadrupole_coupling_size_MHz": 15.8, "highest_NQR_line_MHz": 8.05}, "Cu3": {"Vzz_1e21_V_per_m2": -2.97, "asymmetry": 0.26, "Vzz_axis": "at 27° to its shortest bond (to Cu)", "isotope": "63Cu", "quadrupole_coupling_size_MHz": 15.8, "highest_NQR_line_MHz": 7.98}, "Cu4": {"Vzz_1e21_V_per_m2": -2.8, "asymmetry": 0.01, "Vzz_axis": "towards a neighbouring Cu", "isotope": "63Cu", "quadrupole_coupling_size_MHz": 14.9, "highest_NQR_line_MHz": 7.45}, "Cu5": {"Vzz_1e21_V_per_m2": -1.26, "asymmetry": 0.71, "Vzz_axis": "towards a neighbouring Cu", "isotope": "63Cu", "quadrupole_coupling_size_MHz": 6.71, "highest_NQR_line_MHz": 3.63}, "Cu6": {"Vzz_1e21_V_per_m2": -1.55, "asymmetry": 0.86, "Vzz_axis": "along b", "isotope": "63Cu", "quadrupole_coupling_size_MHz": 8.22, "highest_NQR_line_MHz": 4.59}, "Cu7": {"Vzz_1e21_V_per_m2": -1.05, "asymmetry": 0.19, "Vzz_axis": "along its bonds to Cu and Ga", "isotope": "63Cu", "quadrupole_coupling_size_MHz": 5.57, "highest_NQR_line_MHz": 2.8}, "Ga1": {"Vzz_1e21_V_per_m2": 7.42, "asymmetry": 0.84, "isotope": "69Ga", "quadrupole_coupling_size_MHz": 30.7, "highest_NQR_line_MHz": 17.1}, "Ga2": {"Vzz_1e21_V_per_m2": -6.27, "asymmetry": 0.21, "isotope": "69Ga", "quadrupole_coupling_size_MHz": 25.9, "highest_NQR_line_MHz": 13.1}, "Ga3": {"Vzz_1e21_V_per_m2": -6.69, "asymmetry": 0.8, "isotope": "69Ga", "quadrupole_coupling_size_MHz": 27.7, "highest_NQR_line_MHz": 15.2}, "Ga4": {"Vzz_1e21_V_per_m2": -7.74, "asymmetry": 0.63, "isotope": "69Ga", "quadrupole_coupling_size_MHz": 32.0, "highest_NQR_line_MHz": 17.0}, "Ga5": {"Vzz_1e21_V_per_m2": -6.77, "asymmetry": 0.36, "isotope": "69Ga", "quadrupole_coupling_size_MHz": 28.0, "highest_NQR_line_MHz": 14.3}}}, "structure": {"cell": {"a": 6.878, "b": 4.043, "c": 9.837, "beta": 90.45}, "sites": [["Cu", "1a", 0, 0, 0], ["Cu", "1c", 0, 0, 0.5], ["Cu", "1e", 0.5, 0.5, 0], ["Cu", "2m", 0.024, 0, 0.7552], ["Cu", "2m", 0.3404, 0, 0.6082], ["Cu", "2n", 0.1611, 0.5, 0.8889], ["Cu", "2n", 0.4848, 0.5, 0.7461], ["Ga", "1h", 0.5, 0.5, 0.5], ["Ga", "2m", 0.3034, 0, 0.3375], ["Ga", "2m", 0.3651, 0, 0.8846], ["Ga", "2n", 0.1225, 0.5, 0.6195], ["Ga", "2n", 0.1888, 0.5, 0.1482]], "relaxed_in": "r²SCAN", "starting_structure": "a guess, made by putting other elements into another crystal's structure, and relaxing or resizing it with learned potentials"}, "ground_state": {"method": "r²SCAN", "program": "dft", "energy_above_hull_meV_per_atom": 4, "magnetic_order": "none"}, "notes_on_the_results": {"notes": ["At Cu2, a coarser mesh of k-points changes the gradient by 7%.", "At Cu6, a coarser mesh of k-points changes the gradient by 5%.", "At Cu7, a coarser mesh of k-points changes the gradient by 9%.", "By Löwdin's projections, Cu1's d orbitals hold 9.76 electrons, and dxy + dx²−y² − (dxz + dyz)/2 − dz² is −0.02, with z along the axis of Vzz; Cu2's d orbitals hold 9.70 electrons, and dxy + dx²−y² − (dxz + dyz)/2 − dz² is 0.00, with z along the axis of Vzz; Cu3's d orbitals hold 9.70 electrons, and dxy + dx²−y² − (dxz + dyz)/2 − dz² is −0.01, with z along the axis of Vzz. These counts move charge from anions to cations, so they compare only between sites with like neighbours, and to about 0.03 electron. A positive imbalance makes Vzz more positive, but uneven p orbitals, which aren't counted, often outweigh it.", "At Ga1, Ga2, Ga3, Ga4 and Ga5, a coarser mesh of k-points may change the gradient by up to a quarter, or by 0.04 × 10²¹ V/m² where it is small.", "Where the asymmetry is near 1, Vzz's sign and axis say little."]}, "run_times": {"this_property": ["r²SCAN single point with electric field gradients, 2 runs (20 atoms): 50 s (336 k-points) and 93 s (700 k-points) on 16 vCPUs (Intel Xeon).", "r²SCAN single point (20 atoms, 336 k-points): 36 s on 16 vCPUs (AMD EPYC).", "Together these used 48 vCPU-minutes."]}}